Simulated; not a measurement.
{"defect": "a vacancy of O", "passivant": "F", "place": "2.0 Å into the amorphous HfO₂ from interface 1, monolayer WSe₂ under amorphous HfO₂", "stack": "amorphous HfO₂ on monolayer WSe₂", "series": ["the passivants of one O vacancy (at O132, a vacancy of O) in a stack of amorphous HfO₂ on monolayer WSe₂, by the passivant"], "model": "The clean cell has 210 atoms and is 13.2 × 11.4 Å in the plane. It repeats 6 Å of monolayer WSe₂ and 14 Å of amorphous HfO₂, with no vacuum. The periodic stack alternates unstrained monolayer WSe₂ with amorphous HfO₂, whose outermost O atoms are 12 Å apart, across van der Waals gaps. Two Se atoms have weak bonds, of 3.2 and 3.3 Å, to exposed Hf. The oxide's faces have 2.7 hydroxyl groups per nm². The oxide was melted and quenched alone, between flat walls, on the learned potential NEP89, and then annealed on the learned potential PET-MAD, while a restraint kept the film from polarising along the normal. This one was chosen from 8 that r²SCAN+rVV10 relaxed, by their energies, gaps, built-in fields and odd coordinations. r²SCAN+rVV10 aged it by keeping whichever of 126 local disturbances lowered it, and relaxed its atoms and its period. It is one model of many possible local structures.", "method": "Plane-wave PAW DFT in our DFT code, with waves that fade out about a cutoff of 510 eV and end at 561, the one k-point (¼, ¼, ¼) and 0.01 eV of Gaussian smearing. The meta-GGA r²SCAN and the screened hybrid HSE06 each relaxed all the atoms, at a fixed lattice. In this stack r²SCAN has rVV10 and HSE06 has D3(BJ), and the others have no dispersion. In the model that corrects for periodic images, the sheet has its bulk crystal's permittivities over one layer's spacing, and a further 0.6 Å of vacuum, with smoothed edges, parts it from the insulator on each side. That width was fitted to the far atoms' potentials in 58 charged states of such stacks with glasses, and in five with h-BN. The learned potential PET-MAD, which knows no charge, relaxed 36 starts of the bare defect and 44 with the passivant, and proposed their forms. Rough neutral single points, and then the relaxed states' orbitals, suggested which charges could be stable with the Fermi level between about -1.6 and 3.2 eV on HSE06's scale below. No charge past ±4 was tried, nor past ±2 in a cell that differs from the clean one only by an O atom or an added H. r²SCAN relaxed the likeliest forms, and any that were built by rule, with the charge +2, +1 or 0 when bare and +1 or 0 with the passivant. In each charge that the bare defect or the passivated one held, it also relaxed any new form among the lowest two that another learned potential found from those forms and 32 or more distortions. For the bare and the passivated defect that search had two rounds, whose starts and forms are counted together, repeats included. The second had more and other distortions, and handed up to twice as many forms to r²SCAN. HSE06 relaxed the lowest of them, and further starts. Each charge's lowest state was then solved again with a free spin and a search for lower electronic states. A charge counts only if it stays at the defect, and its periodic images are removed by this study's own solution of Komsa and Pasquarello's model for layered dielectrics. The single points are only of the charges that HSE06 holds. So small a cell can't show a shallow level. A layer's band edges are calculated apart, in the same functional on a k-mesh, and lined up by the potential at its inner atoms. They are the bulk material's, and lack a thin layer's confinement, though a monolayer's are those of the lone sheet. A crystal's have r²SCAN's shift from spin–orbit coupling, which nothing else has, and a glass's lie in the tails of its bands. No energy has vibrations or temperature.", "known_errors": "Against 10 measured activation energies of H₂'s reaction with dangling bonds and of the H's loss, with zero-point terms, HSE06 was 0.35 eV off on average (16% of their size). That missed our marks, but beat predicting no change between like cases. The others' mean misses were: HISS 0.36 eV (17%), r²SCAN 0.39 eV (18%). At the Si and Ge of a channel, its barriers counted from H₂ in the gas were on average 0.33 eV too low (21%), and its energies to free an H atom 0.48 eV too high (18%). Some of the measured barriers count from H₂ dissolved in the oxide, which could move that first error by 0.1 eV (6%) either way. Those are all in Si, SiGe, SiC or SiO₂, and no other material's, passivant's or step's energy was checked. r²SCAN's anharmonic X–H stretches were on average 2.6% from 12 measured ones, some of them on free surfaces. That failed our check, as it did no better between like cases than predicting no change. Against 10 measured levels of dangling bonds at Si and SiC under SiO₂, HSE06 was 0.58 eV off on average (28% of the gap). That failed our check, as it did no better between like cases than predicting no change. On Si its +1/0 levels were on average 0.31 eV too low (28%), and its 0/−1 levels 0.13 eV too high (12%). On SiC those of a C adatom over a second-layer C, which may not be the measured centre, were 2.01 eV too high (62%). Against 46 measured levels of main-group defects in bulk crystals, placed in the middle of such stacks' channels, HSE06 gave a value for 43, and was 0.13 eV off on average (7% of the gap). That missed our marks, but beat predicting no change between like cases. Against 24 measured levels of transition metals placed likewise, HSE06 was 0.18 eV off on average (13% of the gap). That passed our check. Against 9 measured levels in insulators, which are less surely assigned, HSE06 gave a value for 7, and was 0.54 eV off on average (8% of the insulator's calculated gap), mostly too low. That missed our marks, but beat predicting no change between like cases. Against 36 measured valence offsets at insulators, HSE06 was 0.73 eV off on average (36% of their size), mostly too low. That missed our marks, but beat predicting no change between like cases. HSE06's isotropic hyperfine couplings were a median of 22% from 9 measured ones. That missed our marks, but beat predicting no change between like cases. A 4×4 k-mesh moved r²SCAN's formation energies of seven defects by up to 0.03 eV (about 1%) in a stack on Si that is 12 Å wide, and a Si vacancy's by 0.18 eV (about 5%) in one of 11 Å. The search for forms had one round unless the method says two, and it can miss a lower one, above all in a glass. After one round, a harder search put some charge over 0.1 eV lower in r²SCAN in 18 of 70 random defects, by 0.55 eV on average (19% of those formation energies) and up to 1.3. After two, a third round did so in 8 of 50 others, by 0.47 eV on average (23% of those formation energies) and up to 1.0. A state with fewer than two unpaired electrons had our DFT code's light search for lower electronic states, and its standard one lowered none of 180 such states. In 139 defects, VASP's r²SCAN levels on the same structures differed by 0.02 eV on average (0.8% of the first layer's HSE06 gap). In 73 cases drawn at random, a wider search from another seed found a passivated form over 0.1 eV lower in r²SCAN for 21, by up to 3.44 eV (74% of its binding energy). In 69 cases, VASP's r²SCAN binding energy on the same structures differed by 0.03 eV on average (0.5%).", "notes": ["In HSE06's charge +1 the passivated vacancy has moved or spread, by the test that the bare one has. Such a charge's energies and levels include that rearrangement.", "The lone interstitial: In HSE06's charge −1 it brings the new bonds Hf49–O130, Hf53–F211, Hf75–F211, Hf89–O161, Hf91–O163 and Hf96–F211. In charge −1 the atoms ended in different forms in HSE06 and r²SCAN, so part of their difference is one of structure.", "Bare: In HSE06's charge +2 a neighbouring O has moved into the vacant site and left its own, which makes another defect. So a level between such a charge and another joins two different defects.", "Bare: In HSE06 these atoms have left their sites in the clean stack, by up to 1.5 Å: in charge +2, O162. The energies and levels of such a charge include that rearrangement.", "Bare: No vacancy was annealed. An ionic glass can close up around an ionised one, so charge +2 may reach lower forms, which would raise its levels. In two bulk cells of amorphous IGZO, anneals gained 0.5 to 0.9 eV, though much of that may have been the glass's own ageing.", "Bare: The defect may have further levels in its own layer's wider gap, since a charge whose orbital lies in the bands of monolayer WSe₂ can't be kept on it here.", "Bare: At a level outside the gap of monolayer WSe₂, one of the two charges would in time give its carrier to those bands. It stays at the defect here, since this thin cell's gap is wider or its own atoms hold it.", "With the passivant: In HSE06 these atoms have left their sites in the clean stack, by up to 2.1 Å: in charge +1, F211, O110, O157 and O197. The energies and levels of such a charge include that rearrangement.", "With the passivant: In charge +1 the atoms ended in different forms in HSE06 and r²SCAN, so part of their difference is one of structure.", "With the passivant: Other charges were tried only in r²SCAN, which gave none that HSE06 took up. This cell can't show a shallow level.", "With the passivant: The defect may have further levels in its own layer's wider gap, since a charge whose orbital lies in the bands of monolayer WSe₂ can't be kept on it here.", "With the passivant: In charge +1 it lies 0.5 Å into the amorphous HfO₂ from interface 1, monolayer WSe₂ under amorphous HfO₂."], "conventions": "Edges, levels and orbitals count from each functional's own valence edge of monolayer WSe₂, where that layer comes nearest to the bare defect, though a lone interstitial inside that layer counts from the edge at its own place. A built-in field makes that edge vary with depth, which moves any energy that changes the charge. A binding energy is what it takes to remove the passivant, and a reaction energy is negative where passivation gives energy off. An energy at an edge or at mid-gap has the Fermi level there in monolayer WSe₂, and each defect in its lowest held charge. Atoms keep their numbers in the clean stack, added ones follow those, and z runs across the layers. Each near atom is at its periodic image nearest the defect, so a bond may cross the cell's edge. An IAO charge is an atom's charge in our DFT code's intrinsic atomic orbitals.", "band_edges_eV": {"HSE06": {"monolayer WSe₂": {"valence": 0.0, "conduction": 1.75}, "amorphous HfO₂": {"valence": -2.36, "conduction": 3.2}}, "HISS": {"monolayer WSe₂": {"valence": 0.0, "conduction": 1.82}, "amorphous HfO₂": {"valence": -2.89, "conduction": 3.46}}, "TASK": {"monolayer WSe₂": {"valence": 0.0, "conduction": 1.49}, "amorphous HfO₂": {"valence": -1.87, "conduction": 3.45}}, "r²SCAN": {"monolayer WSe₂": {"valence": 0.0, "conduction": 1.41}, "amorphous HfO₂": {"valence": -1.81, "conduction": 2.61}}}, "binding_energy_eV": {"against a free F atom": {"with both in charge +1": {"HSE06": 7.6, "HISS": 7.56, "r²SCAN": 7.42}, "at the valence edge": {"HSE06": 5.52, "HISS": 5.42, "r²SCAN": 5.79}, "at mid-gap": {"HSE06": 6.39, "HISS": 6.32, "r²SCAN": 6.49}, "at the conduction edge": {"HSE06": 7.27, "HISS": 7.23, "r²SCAN": 7.2}}}, "reaction_energy_at_mid-gap_eV": {"exchanging atoms with F₂ molecules": {"HSE06": -5.61, "HISS": -5.68, "r²SCAN": -5.63}}, "effect on the gap of monolayer WSe₂": {"bare, it has the charge +2 across the gap, as a fixed charge or an ionised donor; with the passivant, it has the charge +1 across the gap, as a fixed charge or an ionised donor": ["HSE06", "HISS", "r²SCAN"]}, "lowest_held_charges_as_the_Fermi_level_rises_through_that_gap": {"bare": {"HSE06": ["+2"], "HISS": ["+2"], "TASK": ["+2"], "r²SCAN": ["+2"]}, "passivated": {"HSE06": ["+1"], "HISS": ["+1"], "r²SCAN": ["+1"]}}, "charge_transition_levels_eV": {"bare": {"+2/0": {"HSE06": 1.84, "HISS": 1.94, "TASK": 2.02, "r²SCAN": 1.52}, "+1/0, which are never the lowest together in HSE06": {"HSE06": 1.61, "HISS": 1.72, "TASK": 1.75, "r²SCAN": 1.39}}, "passivated": "No deep level was found."}, "agreement_of_the_functionals": {"spread_of_the_binding_energy_at_mid-gap": "0.17 eV, or 3% of HSE06's binding energy", "all_give_the_reaction_with_the_elements_one_sign": true, "all_give_one_effect_on_the_gap": true}, "bare_at_mid-gap_in_HSE06": [{"charge": "+2", "net_spin_moment_mu_B": 0, "atoms": [{"atom": "Hf94", "bonds_angstrom": {"O185": 1.943, "O150": 1.953, "O136": 1.978, "O128": 2.02, "Se7": 3.169}, "iao_charge": 1.5, "iao_charge_in_the_clean_stack": 1.53}, {"atom": "Hf73", "bonds_angstrom": {"O185": 1.991, "O193": 2.036, "O197": 2.049, "O173": 2.064, "O157": 2.073, "O162": 2.434}, "iao_charge": 1.52, "iao_charge_in_the_clean_stack": 1.49}, {"atom": "Hf87", "bonds_angstrom": {"O107": 1.928, "O110": 2.066, "O176": 2.104, "O161": 2.182, "O197": 2.205, "O157": 2.263}, "iao_charge": 1.54, "iao_charge_in_the_clean_stack": 1.54}, {"atom": "Hf51", "bonds_angstrom": {"O195": 1.921, "O174": 2.068, "O189": 2.076, "O106": 2.121, "O140": 2.278, "O139": 2.336, "O126": 2.511}, "iao_charge": 1.57, "iao_charge_in_the_clean_stack": 1.57}, {"atom": "O122", "bonds_angstrom": {"Hf68": 1.944, "Hf86": 1.951}, "bond_angles_degrees": [111.3], "iao_charge": -0.72, "iao_charge_in_the_clean_stack": -0.77}, {"atom": "Hf62", "bonds_angstrom": {"O112": 1.979, "O166": 1.983, "O183": 2.052, "O138": 2.085, "O199": 2.152}, "iao_charge": 1.62, "iao_charge_in_the_clean_stack": 1.61}, {"atom": "O178", "bonds_angstrom": {"Hf67": 2.109, "Hf95": 2.156, "Hf65": 2.177}, "bond_angles_degrees": [93.1, 93.5, 136.5], "iao_charge": -0.82, "iao_charge_in_the_clean_stack": -0.86}, {"atom": "Hf64", "bonds_angstrom": {"O162": 1.99, "O188": 2.115, "O141": 2.121, "O159": 2.18, "O193": 2.182, "O194": 2.27}, "iao_charge": 1.65, "iao_charge_in_the_clean_stack": 1.61}], "distances_across_the_defect_angstrom": {"Hf73–Hf87": 3.23, "Hf94–Hf73": 3.52, "Hf94–Hf87": 4.57}, "new_bonds_angstrom": {"Hf64–O194": 2.27, "Hf72–O199": 2.59, "Hf73–O162": 2.43, "Hf91–O163": 2.54}, "broken_bonds_angstrom": {"Hf51–O122": 3.51, "Hf62–O178": 3.16, "Hf64–O101": 2.84, "Hf64–O109": 2.98, "Hf65–O183": 2.93, "Hf68–O185": 4.14, "Hf80–O194": 3.69, "Hf86–O162": 3.92}, "largest_move_of_a_host_atom_angstrom": {"within 5 Å": 1.83, "beyond": 0.98}, "included_correction_for_periodic_images_eV": 0.18}], "passivated_in_HSE06": [{"charge": "+1", "net_spin_moment_mu_B": 0, "atoms": [{"atom": "F211", "bonds_angstrom": {"Hf94": 1.941}, "iao_charge": -0.53}, {"atom": "Hf53", "bonds_angstrom": {"O133": 1.998, "O120": 2.041, "O167": 2.093, "O161": 2.113, "O134": 2.137, "O142": 2.161}, "iao_charge": 1.55, "iao_charge_in_the_clean_stack": 1.57}, {"atom": "O110", "bonds_angstrom": {"Hf72": 2.053, "Hf87": 2.067, "Hf73": 2.289}, "bond_angles_degrees": [96.8, 124.1, 137.5], "iao_charge": -0.82, "iao_charge_in_the_clean_stack": -0.77}, {"atom": "Hf55", "bonds_angstrom": {"O186": 1.908, "O158": 1.978, "O107": 2.006, "O134": 2.128, "O161": 2.205}, "iao_charge": 1.52, "iao_charge_in_the_clean_stack": 1.51}, {"atom": "Hf62", "bonds_angstrom": {"O166": 2.002, "O138": 2.013, "O112": 2.029, "O183": 2.044, "O199": 2.241, "O170": 2.498}, "iao_charge": 1.6, "iao_charge_in_the_clean_stack": 1.61}, {"atom": "O178", "bonds_angstrom": {"Hf67": 2.125, "Hf95": 2.16, "Hf65": 2.17}, "bond_angles_degrees": [93.1, 93.5, 137.2], "iao_charge": -0.83, "iao_charge_in_the_clean_stack": -0.86}, {"atom": "Hf65", "bonds_angstrom": {"O190": 1.97, "O144": 2.051, "O187": 2.096, "O125": 2.158, "O178": 2.17, "O177": 2.231}, "iao_charge": 1.56, "iao_charge_in_the_clean_stack": 1.55}, {"atom": "O183", "bonds_angstrom": {"Hf62": 2.044, "Hf66": 2.09, "Hf92": 2.114}, "bond_angles_degrees": [98.0, 112.8, 143.8], "iao_charge": -0.76, "iao_charge_in_the_clean_stack": -0.77}], "new_bonds_angstrom": {"Hf49–O130": 2.39, "Hf72–O199": 2.26, "Hf91–O163": 2.37, "Hf94–O157": 2.27, "Hf94–F211": 1.94}, "broken_bonds_angstrom": {"Hf53–O110": 4.0, "Hf55–O110": 4.4, "Hf62–O178": 3.12, "Hf65–O183": 2.89, "Hf72–O197": 3.88, "Hf74–O109": 3.04, "Hf80–O163": 3.04, "Hf84–O157": 3.94, "Hf87–O197": 3.41, "Hf96–O161": 2.93}, "largest_move_of_a_host_atom_angstrom": {"within 5 Å": 2.02, "beyond": 0.59}, "included_correction_for_periodic_images_eV": -0.1, "near_atoms_angstrom": {"F211": [0.0, 0.0, 0.0], "Hf94": [-1.48, 0.3, 1.22], "O157": [0.35, 0.26, 2.57], "Se18": [1.26, -1.0, -2.22], "O150": [-2.1, 1.96, 0.31], "O185": [-1.31, -1.77, 1.89], "Se21": [-0.39, 1.89, -2.22], "Se7": [-2.05, -0.99, -2.19], "Hf73": [0.53, -1.85], "O197": [1.89, 1.42], "Hf87": [2.47, 0.75, 2.43], "O128": [-3.38, -0.51, 1.26], "O136": [-1.91, 1.57, 2.8], "O176": [1.46, 2.52, 2.53], "O107": [3.67, 0.94, 0.96], "Se33": [2.86, 1.86, -2.18], "W32": [1.24, 0.9, -3.86], "O110": [-0.96, 3.58], "O161": [4.03, 1.58, 3.47], "Hf55": [5.34, 1.77, 1.7], "Hf72": [3.76, -1.99, 4.78], "O158": [-6.43, 0.72, 0.82], "O186": [5.52, 3.67, 1.7], "O142": [4.02, -0.19, 5.77], "O134": [-6.54, 1.48, 3.34], "Hf53": [5.4, 1.31, 5.05], "O133": [4.52, 2.23, 6.59], "O199": [4.42, -3.29, 6.51], "O120": [-6.51, -0.1, 5.78], "Hf66": [-2.95, 7.97], "O167": [-6.55, 2.94, 5.45], "O138": [-6.09, -3.15, 6.02], "O125": [1.41, -4.64, -8.51], "O187": [4.41, -2.56, -8.46], "O183": [4.66, -2.61, 8.89], "O190": [3.61, 5.61, -8.04], "O112": [-6.03, -1.66, 8.42], "Hf62": [6.23, -3.35, 7.82], "O144": [2.87, -4.72, 9.01], "O177": [2.33, -2.47, -10.02], "Hf65": [3.41, -4.24, -9.2], "O170": [6.21, -5.58, 6.7], "Hf92": [4.06, -1.04, -9.95], "Hf67": [4.97, 4.49, -8.93], "O166": [-5.54, -4.39, 8.78], "Hf95": [-5.83, -5.0, -9.23], "O178": [5.31, -5.06, -9.86]}}], "higher_forms_with_the_passivant": {"charge +1": {"HSE06": [{"eV_higher": 0.38, "net_spin_moment_mu_B": 0, "new_bonds_angstrom": {"Hf64–O194": 2.72, "Hf73–F211": 2.32, "Hf87–F211": 2.51, "Hf94–F211": 2.2}, "broken_bonds_angstrom": {"Hf80–O194": 3.06}}], "r²SCAN": [{"eV_higher": 0.11, "net_spin_moment_mu_B": 0, "new_bonds_angstrom": {"Hf73–O110": 2.52, "Hf73–F211": 2.53, "Hf87–F211": 2.66, "Hf91–O163": 2.43, "Hf94–F211": 2.07}, "broken_bonds_angstrom": {"Hf53–O110": 3.96, "Hf55–O110": 4.19, "Hf62–O178": 2.98, "Hf72–O197": 4.0, "Hf74–O109": 2.99, "Hf80–O163": 2.98, "Hf84–O157": 3.04, "Hf87–O197": 3.48, "Hf96–O161": 2.93}}]}}, "charges_tried_and_not_held_with_the_passivant": {"r²SCAN": {"0": "an electron lay in the stack's own empty states, wholly or in part"}}, "run_times": ["r²SCAN relaxation in our DFT code, 22 runs (209 to 211 atoms): 117 to 1,653 s each on 16 vCPUs (AMD EPYC, AMD EPYC 9755, Intel Xeon).", "search of the defect's forms with the learned potential PET-MAD, 6 runs (209 to 211 atoms): 151 to 414 s each on 16 vCPUs (AMD EPYC).", "r²SCAN single point with a search for lower states in our DFT code, 6 runs (209 to 211 atoms): 329 to 972 s each on 32 vCPUs (AMD EPYC, AMD EPYC 9755, Intel Xeon).", "r²SCAN rough single points on the proposed forms in our DFT code, 12 runs (209 to 211 atoms): 160 to 429 s each on 16 vCPUs (AMD EPYC, AMD EPYC 9755, AMD EPYC 9R45, Intel Xeon, Intel Xeon 6975P-C, Intel Xeon Platinum 8488C).", "relaxations with a learned potential, and not DFT, 10 runs (209 to 211 atoms): 3 to 21 s each on one shared H100.", "r²SCAN relaxation in our DFT code, 8 runs (209 to 211 atoms): 15 to 32 s each on one H100.", "r²SCAN single point with a search for lower states in our DFT code (209 atoms): 33 s on one H100.", "HSE06 relaxation in our DFT code (210 atoms): 37 s on one H200.", "HSE06 single point with a search for lower states in our DFT code (210 atoms): 66 s on one H200.", "HSE06 relaxation in our DFT code, 7 runs (209 to 211 atoms): 25 to 60 s each on one H100.", "HSE06 single point with a search for lower states in our DFT code, 5 runs (209 to 211 atoms): 64 to 75 s each on one H100.", "HISS single point with a search for lower states in our DFT code, 4 runs (209 to 210 atoms): 83 to 99 s each on one H100.", "HISS single point with a search for lower states in our DFT code (210 atoms): 122 s on one H200.", "TASK single point with a search for lower states in our DFT code, 3 runs (209 atoms): 24 to 40 s each on one H100.", "TASK single point with a search for lower states in our DFT code (210 atoms): 364 s on 32 vCPUs (AMD EPYC)."]}